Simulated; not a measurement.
{"formula": "BaAg2Al6", "space_group": "P4/mmm", "property": "Bader charges", "method": {"name": "r²SCAN, with Bader's analysis of the density", "program": "our DFT code", "known_error": "In our tests on over 100 crystals, our DFT code's and VASP's mean charges of an element differed by 0.01 e in the median, and by about 0.3 e at most, in perchlorates, where our DFT code's match a calculation with all the electrons."}, "notes": ["Sites are numbered by element in the order of the structure's list, and are given only where an element's atoms differ by 0.05 e or more.", "A Bader charge is not an oxidation state: in a salt it's usually smaller, and in an alloy it also counts how the atoms share the space.", "Our own script averages the atoms' charges, and gives any maximum of the density on a bond between two like atoms of a non-metal or metalloid to those atoms.", "Electrons between the atoms, as in an electride, count as an atom's unless the density has a maximum there."], "values": {"mean_charges_e": {"Ba": 1.23, "Ag": -1.3, "Al": 0.23}, "charges_of_unlike_sites_e": {"Al1": -0.29, "Al2": 0.25, "Al3": 0.35}, "mean_basin_volumes_Å3": {"Ba": 27.1, "Ag": 27.9, "Al": 16.9}}, "structure": {"cell": {"a": 4.671, "c": 8.454}, "sites": [["Ba", "1a", 0, 0, 0], ["Ag", "2h", 0.5, 0.5, 0.1691], ["Al", "1b", 0, 0, 0.5], ["Al", "1d", 0.5, 0.5, 0.5], ["Al", "4i", 0, 0.5, 0.325]], "relaxed_in": "r²SCAN", "starting_structure": "a calculated one from the Alexandria database"}, "ground_state": {"method": "r²SCAN", "program": "our DFT code", "energy_above_hull_meV_per_atom": 76, "magnetic_order": "none"}, "run_times": {"this_property": ["Our DFT code, r²SCAN single point with Bader charges (9 atoms, 486 k-points): 11 s on 4 vCPUs (AMD EPYC)."]}}